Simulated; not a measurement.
{"material": "amorphous SiO₂/largely crystalline HfO₂ with an oxide layer of 50% Ga and 50% Sc, at 3.6×10¹⁴ cations/cm²", "family": "thinner and thicker dipole layers between amorphous silica and largely crystalline hafnia", "design": {"dopant": "Sc", "codopant": "Ga", "share": 50, "cations": 4}, "added_cations_1e14_per_cm2": {"Ga": 1.81, "Sc": 1.81}, "method": "Learned potentials made this structure. NEP89 quenched the two films, and PET-MAD relaxed them, and then, with every mass set to 25 u, melted the middle of the stack at 5000 K, held it at 3200 K for 4.5 ps, cooled it to 1400 K in 9 ps and then to 100 K, and relaxed it. r²SCAN at 500 eV (PAW, Γ point, dipole correction) then relaxed it for up to 12 steps, towards 0.12 eV/Å. Atoms tagged 0 stayed where the potentials put them, and those tagged 2 moved as one body. The undoped stacks' and crystalline oxides' values were calculated beforehand in the DFT code, with the same PAW files. A threshold shift is the vacuum step of a blank, which is the same stack with a layer of HfO₂, less this stack's. The blank's layer has as many cations as this one. What HSE06 adds to the blank is taken from a blank with eight. No cell was tested for whether bonds still join the silica to the hafnia.", "check_against_measurements": "At this dose the method failed its check. With La, Al and Y, mean shifts from the blank were 0.165 V off, where predicting no shift gives 0.166, though the three came out in the measured order. From the stack with no layer, which wasn't the check's zero, they were 0.05 V off. The measured values were interpolated or scaled from other doses, and the other elements and quantities are unchecked at this one. No measured shift was compared for Ga. Measured with Sc alone, in other stacks: −0.05 V for a whole film of its oxide, with fixed charge taken out (Adachi et al., ECS Transactions 11(4), 157, 2007).", "limits": "There is no silicon channel, gate metal or fixed charge, and the layer was put at the interface by hand. The potentials have no explicit long-range electrostatics. PET-MAD's energies favour large dipoles more than r²SCAN's do, so it probably exaggerates differences between layers. The slab's free faces can set its gap. The melt's height is fixed by an assumed volume for each oxide, which the added thickness mostly repeats.", "note": "This is one small glass. Its step scatters from glass to glass by 0.6 to 1.2 V, depending on the layer, so only the mean of many is a prediction. A state's shares are as the DFT code divides it among the atoms, and another division would give other shares.", "zero_of_the_shifts": "The blank only adds HfO₂ to HfO₂, which should shift nothing, yet its vacuum step lies 0.21 ± 0.05 V from that of the stack with no layer, for an unknown cause. So the zero of these shifts is unsure by about that much, and those from the blank were mostly more negative than the measured ones. This layer's mean shift is negative from the blank and positive from the stack with no layer, so the calculation doesn't show which way it moves a threshold.", "threshold_shift_of_all_cells_V": {"mean": -0.055, "standard_error": 0.077, "cells": 127, "mean_from_the_stack_with_no_layer": 0.153}, "r2SCAN": {"vacuum_step_hafnia_less_silica_eV": -2.257, "slab_gap_eV": 3.649, "highest_filled_state_shares": {"O": 0.96, "Si": 0.03, "Hf": 0.0, "Sc": 0.01, "Ga": 0.0}, "lowest_empty_state_shares": {"O": 0.4, "Si": 0.0, "Hf": 0.59, "Sc": 0.0, "Ga": 0.0}, "threshold_shift_V": 0.338, "largest_force_left_eV_per_angstrom": 0.089, "dopants": {"Ga": {"effective_coordination_number": 3.76, "oxygen_bond_angstrom": 1.857, "share_of_its_oxygens_on_Si": 0.38, "share_of_its_oxygens_on_Hf": 0.5}, "Sc": {"effective_coordination_number": 4.25, "oxygen_bond_angstrom": 2.04, "share_of_its_oxygens_on_Si": 0.5, "share_of_its_oxygens_on_Hf": 0.25}}, "Si_O_Si_bridges": 44, "oxygens_on_one_Si": 8, "O_O_bonds": 0}, "structure_from_the_learned_potentials": {"cell_angstrom": [10.5, 10.5, 28.0], "elements": "O O O O O O O O Si O Si O O O Si O Si O O Si O Si O O Si Si Si O O O Si O O O Si O Si O O O Si O O O O O O O O Si Si Si Si O Si O O O O Si O O Si O Si O Si O O O Si Si Hf O O Hf Hf O O O O Hf O O O O O Hf O Hf O O O O Hf O O Hf O Hf O Hf O O O O O O Hf O O O O Hf Hf Hf O Hf O O Hf O O O Hf O Hf O O O Hf Hf O O Hf O Hf O O O Hf O Hf O Sc O Sc O O Ga O O Ga O", "tags": "0010101011011011001010000001111001010101011010001010001011110011101010112121222212122121111211212112121222112222121121221121221221221121111212111111111111", "positions_angstrom": [[5.346, 7.885, 5.694], [6.791, 5.822, 6.095], [7.318, 9.877, 10.715], [0.037, 2.566, 6.91], [8.185, 7.408, 11.758], [3.437, 4.273, 8.329], [9.178, 5.214, 12.966], [1.665, 0.792, 5.942], [4.094, 8.892, 11.557], [6.913, 1.915, 10.337], [1.586, 2.216, 6.704], [6.959, 4.473, 9.772], [0.478, 9.244, 10.658], [2.336, 8.826, 7.44], [7.744, 0.661, 9.771], [2.005, 3.21, 10.444], [7.77, 0.373, 6.543], [4.191, 5.452, 6.07], [5.577, 3.725, 11.883], [1.474, 7.513, 7.917], [5.081, 1.635, 13.909], [8.383, 5.905, 6.364], [7.542, 0.557, 8.138], [5.347, 9.317, 7.89], [9.937, 8.491, 6.154], [5.214, 8.133, 9.005], [2.143, 9.734, 6.079], [0.586, 3.441, 12.621], [5.57, 8.369, 12.098], [4.059, 8.639, 9.961], [10.27, 0.09, 11.214], [5.153, 6.782, 8.09], [8.458, 3.424, 8.229], [2.926, 2.192, 12.832], [2.932, 2.97, 9.144], [4.071, 10.489, 11.863], [5.375, 6.476, 6.492], [7.587, 0.525, 14.891], [8.534, 5.994, 7.989], [2.657, 8.178, 11.925], [9.028, 3.075, 6.731], [8.84, 2.682, 13.814], [9.403, 5.323, 10.337], [8.937, 9.77, 6.244], [0.326, 6.917, 11.812], [9.098, 7.178, 5.617], [3.725, 9.862, 5.638], [1.899, 6.135, 7.137], [9.354, 0.77, 10.045], [8.52, 4.809, 9.1], [6.979, 8.358, 11.196], [2.922, 4.879, 6.898], [5.168, 9.394, 6.262], [10.449, 7.977, 7.608], [3.374, 9.088, 15.348], [0.84, 8.941, 5.375], [6.537, 7.699, 9.802], [1.034, 1.056, 11.512], [9.445, 10.339, 12.551], [1.607, 2.497, 11.852], [6.382, 10.398, 5.829], [2.355, 1.893, 8.09], [1.313, 7.9, 10.983], [4.504, 2.69, 9.729], [5.962, 3.264, 10.374], [8.192, 1.866, 6.034], [3.863, 0.845, 13.219], [2.261, 3.598, 6.106], [1.662, 7.261, 9.514], [8.988, 4.465, 5.879], [9.921, 3.922, 13.658], [9.352, 6.233, 11.717], [3.933, 2.46, 22.2], [2.123, 7.994, 15.496], [2.644, 4.214, 22.57], [5.556, 7.564, 17.147], [1.268, 4.212, 21.1], [0.145, 9.463, 20.804], [7.925, 5.956, 20.609], [7.92, 9.457, 20.609], [3.297, 5.249, 13.96], [3.93, 9.46, 22.201], [6.832, 5.986, 16.98], [5.398, 5.961, 20.802], [5.084, 7.71, 22.621], [6.814, 4.161, 18.832], [2.672, 9.461, 20.617], [5.552, 4.141, 17.098], [1.766, 5.857, 16.836], [0.236, 4.208, 17.06], [1.112, 9.518, 17.3], [7.89, 7.709, 22.562], [9.514, 2.557, 16.895], [4.287, 5.835, 16.792], [1.267, 7.713, 21.102], [9.709, 6.029, 16.971], [2.639, 0.711, 22.572], [2.74, 9.571, 18.535], [1.515, 7.565, 18.912], [3.935, 5.96, 22.198], [6.734, 0.777, 18.963], [6.519, 4.212, 21.095], [4.07, 0.671, 18.842], [10.33, 7.713, 22.625], [5.086, 4.211, 22.623], [2.642, 7.714, 22.573], [1.551, 0.809, 18.974], [1.564, 4.269, 18.921], [9.178, 9.46, 22.193], [2.675, 5.964, 20.617], [0.148, 2.463, 20.804], [5.394, 9.463, 20.805], [4.316, 2.428, 16.981], [9.18, 2.462, 22.194], [5.42, 0.755, 17.366], [0.3, 0.939, 17.062], [5.081, 0.712, 22.625], [2.914, 2.507, 18.511], [7.888, 0.713, 22.558], [10.328, 0.712, 22.622], [0.546, 7.578, 17.148], [4.584, 7.979, 15.309], [7.891, 4.214, 22.571], [6.798, 7.654, 18.964], [6.511, 0.712, 21.093], [7.922, 2.47, 20.61], [7.946, 9.476, 18.534], [0.151, 5.964, 20.809], [10.333, 4.21, 22.624], [6.815, 2.34, 16.892], [1.265, 0.712, 21.1], [9.18, 5.96, 22.196], [9.204, 0.542, 18.338], [6.47, 9.43, 17.094], [6.514, 7.712, 21.092], [4.125, 4.219, 18.721], [2.981, 5.863, 18.526], [4.004, 7.8, 18.424], [9.282, 8.048, 18.189], [2.673, 2.458, 20.618], [8.24, 5.99, 18.426], [5.396, 2.463, 20.804], [8.187, 2.493, 18.437], [9.315, 4.241, 18.671], [6.956, 2.294, 14.653], [5.774, 3.988, 15.082], [4.498, 3.785, 13.506], [1.591, 2.534, 16.987], [0.081, 0.423, 15.231], [3.101, 6.313, 15.325], [3.742, 9.962, 16.697], [3.209, 10.208, 14.206], [9.207, 0.696, 14.108], [0.078, 4.295, 15.065]]}, "structure_after_r2SCAN": {"cell_angstrom": [10.5, 10.5, 28.0], "elements": "O O O O O O O O Si O Si O O O Si O Si O O Si O Si O O Si Si Si O O O Si O O O Si O Si O O O Si O O O O O O O O Si Si Si Si O Si O O O O Si O O Si O Si O Si O O O Si Si Hf O O Hf Hf O O O O Hf O O O O O Hf O Hf O O O O Hf O O Hf O Hf O Hf O O O O O O Hf O O O O Hf Hf Hf O Hf O O Hf O O O Hf O Hf O O O Hf Hf O O Hf O Hf O O O Hf O Hf O Sc O Sc O O Ga O O Ga O", "tags": "0010101011011011001010000001111001010101011010001010001011110011101010112121222212122121111211212112121222112222121121221121221221221121111212111111111111", "positions_angstrom": [[5.346, 7.885, 5.694], [6.791, 5.822, 6.095], [7.277, 9.922, 10.699], [0.037, 2.566, 6.91], [8.204, 7.488, 11.716], [3.437, 4.273, 8.329], [9.09, 5.312, 12.904], [1.665, 0.792, 5.942], [4.105, 8.949, 11.545], [6.909, 1.935, 10.321], [1.586, 2.216, 6.704], [6.963, 4.486, 9.787], [0.497, 9.284, 10.637], [2.336, 8.826, 7.44], [7.735, 0.682, 9.752], [1.92, 3.259, 10.359], [7.77, 0.373, 6.543], [4.191, 5.452, 6.07], [5.62, 3.688, 11.924], [1.474, 7.513, 7.917], [4.896, 1.735, 13.962], [8.383, 5.905, 6.364], [7.542, 0.557, 8.138], [5.347, 9.317, 7.89], [9.937, 8.491, 6.154], [5.214, 8.133, 9.005], [2.143, 9.734, 6.079], [0.509, 3.552, 12.506], [5.571, 8.407, 12.091], [4.072, 8.676, 9.96], [10.244, 0.104, 11.189], [5.153, 6.782, 8.09], [8.458, 3.424, 8.229], [2.865, 2.317, 12.693], [2.932, 2.97, 9.144], [4.098, 10.554, 11.845], [5.375, 6.476, 6.492], [7.416, 0.703, 14.728], [8.534, 5.994, 7.989], [2.663, 8.239, 11.921], [9.028, 3.075, 6.731], [8.76, 2.781, 13.653], [9.417, 5.36, 10.314], [8.937, 9.77, 6.244], [0.33, 6.963, 11.795], [9.098, 7.178, 5.617], [3.725, 9.862, 5.638], [1.899, 6.135, 7.137], [9.342, 0.785, 10.02], [8.52, 4.809, 9.1], [6.971, 8.407, 11.176], [2.922, 4.879, 6.898], [5.168, 9.394, 6.262], [10.449, 7.977, 7.608], [3.171, 9.264, 15.161], [0.84, 8.941, 5.375], [6.542, 7.718, 9.796], [0.968, 1.109, 11.523], [9.387, 10.33, 12.504], [1.513, 2.576, 11.763], [6.382, 10.398, 5.829], [2.355, 1.893, 8.09], [1.327, 7.941, 10.968], [4.477, 2.715, 9.788], [5.967, 3.276, 10.386], [8.192, 1.866, 6.034], [3.749, 0.966, 13.136], [2.261, 3.598, 6.106], [1.678, 7.278, 9.517], [8.988, 4.465, 5.879], [9.842, 4.013, 13.538], [9.347, 6.308, 11.661], [3.773, 2.679, 21.992], [1.934, 8.168, 15.32], [2.484, 4.432, 22.362], [5.386, 7.783, 16.917], [1.108, 4.431, 20.892], [-0.015, 9.682, 20.595], [7.765, 6.175, 20.401], [7.76, 9.676, 20.4], [3.128, 5.375, 13.81], [3.77, 9.679, 21.992], [6.662, 6.21, 16.774], [5.238, 6.18, 20.594], [4.924, 7.93, 22.413], [6.639, 4.376, 18.63], [2.511, 9.68, 20.409], [5.393, 4.355, 16.897], [1.6, 6.053, 16.642], [0.074, 4.403, 16.916], [0.953, 9.717, 17.133], [7.729, 7.928, 22.353], [9.356, 2.758, 16.739], [4.121, 6.045, 16.58], [1.107, 7.932, 20.893], [9.549, 6.223, 16.783], [2.479, 0.93, 22.363], [2.589, 9.78, 18.328], [1.335, 7.752, 18.707], [3.775, 6.179, 21.99], [6.548, 0.992, 18.748], [6.359, 4.431, 20.887], [3.91, 0.881, 18.607], [10.17, 7.932, 22.417], [4.926, 4.43, 22.414], [2.481, 7.932, 22.365], [1.392, 1.022, 18.781], [1.397, 4.487, 18.731], [9.018, 9.679, 21.984], [2.515, 6.183, 20.408], [-0.012, 2.682, 20.596], [5.234, 9.682, 20.597], [4.152, 2.655, 16.778], [9.02, 2.681, 21.985], [5.254, 0.974, 17.114], [0.138, 1.144, 16.911], [4.921, 0.931, 22.416], [2.768, 2.716, 18.307], [7.728, 0.932, 22.349], [10.168, 0.931, 22.413], [0.372, 7.785, 16.94], [4.401, 8.189, 15.084], [7.731, 4.433, 22.362], [6.616, 7.873, 18.757], [6.351, 0.932, 20.884], [7.762, 2.689, 20.401], [7.763, 9.689, 18.325], [-0.009, 6.183, 20.6], [10.173, 4.429, 22.415], [6.659, 2.549, 16.679], [1.105, 0.931, 20.891], [9.02, 6.179, 21.987], [9.024, 0.743, 18.157], [6.293, 9.642, 16.88], [6.354, 7.931, 20.883], [3.956, 4.44, 18.521], [2.818, 6.081, 18.323], [3.838, 8.009, 18.214], [9.092, 8.262, 17.96], [2.513, 2.678, 20.41], [8.066, 6.213, 18.213], [5.236, 2.682, 20.596], [8.007, 2.702, 18.236], [9.127, 4.461, 18.493], [6.83, 2.488, 14.432], [5.648, 4.177, 14.904], [4.345, 3.917, 13.403], [1.435, 2.733, 16.811], [-0.08, 0.585, 15.103], [2.899, 6.478, 15.136], [3.574, 10.147, 16.494], [2.922, 10.392, 14.051], [9.053, 0.805, 13.97], [0.0, 4.409, 14.93]]}, "run_times": ["melt and quench of 2 cells with the learned potential PET-MAD, 64 runs (154 atoms): 1,962 to 5,348 s each on 4 vCPUs (AMD EPYC, Intel Xeon).", "r²SCAN relaxation, 128 runs (154 atoms): 89 to 797 s each on 16 vCPUs (AMD EPYC, Intel Xeon).", "HSE06 single point, 4 runs (154 atoms): 390 to 873 s each on 16 vCPUs (AMD EPYC, Intel Xeon)."]}